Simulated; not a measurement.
{"material": "amorphous SiO₂/largely crystalline HfO₂ with an oxide layer of 75% Lu and 25% W", "family": "dipole layers between amorphous silica and largely crystalline hafnia", "design": {"dopant": "W", "codopant": "Lu", "share": 75}, "added_cations_1e14_per_cm2": {"Lu": 5.44, "W": 1.81}, "method": "Learned potentials made this structure. NEP89 quenched the two films, and PET-MAD relaxed them, and then, with every mass set to 25 u, melted the middle of the stack at 5000 K, held it at 3200 K for 4.5 ps, cooled it to 1400 K in 9 ps and then to 100 K, and relaxed it. r²SCAN at 500 eV (PAW, Γ point, dipole correction) then relaxed it for up to 12 steps, towards 0.12 eV/Å. Atoms tagged 0 stayed where the potentials put them, and those tagged 2 moved as one body. The undoped stacks' and crystalline oxides' values were calculated beforehand in the DFT code, with the same PAW files. A threshold shift is the vacuum step of a blank, which is the same stack with a layer of HfO₂, less this stack's.", "check_against_measurements": "This method missed its check: for six elements, differences between mean shifts were 0.32 V off, where 0.25 was allowed and predicting no change gives 0.44. That supports a large change's direction, and not its size. The other quantities are unchecked. No measured shift was compared for Lu. No measured shift was compared for W.", "limits": "There is no silicon channel, gate metal or fixed charge, and the layer was put at the interface by hand. The potentials have no explicit long-range electrostatics. PET-MAD's energies favour large dipoles more than r²SCAN's do, so it probably exaggerates differences between layers. The slab's free faces can set its gap. The melt's height is fixed by an assumed volume for each oxide, which the added thickness mostly repeats.", "note": "This is one small glass. Its step scatters from glass to glass by 0.6 to 1.2 V, depending on the layer, so only the mean of many is a prediction. A state's shares are as the DFT code divides it among the atoms, and another division would give other shares.", "zero_of_the_shifts": "The blank only adds HfO₂ to HfO₂, which should shift nothing, yet its vacuum step lies 0.26 ± 0.05 V from that of the stack with no layer, for an unknown cause. So the zero of these shifts is unsure by about that much, and those from the blank were mostly more negative than the measured ones. This layer's mean shift is negative from the blank and positive from the stack with no layer, so the calculation doesn't show which way it moves a threshold.", "threshold_shift_of_all_cells_V": {"mean": -0.104, "standard_error": 0.07, "cells": 127, "mean_from_the_stack_with_no_layer": 0.164}, "r2SCAN": {"vacuum_step_hafnia_less_silica_eV": -0.987, "slab_gap_eV": 3.073, "highest_filled_state_shares": {"O": 0.95, "Si": 0.0, "Hf": 0.05, "W": 0.0, "Lu": 0.0}, "lowest_empty_state_shares": {"O": 0.39, "Si": 0.0, "Hf": 0.06, "W": 0.52, "Lu": 0.02}, "threshold_shift_V": -0.067, "largest_force_left_eV_per_angstrom": 0.092, "dopants": {"Lu": {"effective_coordination_number": 5.12, "oxygen_bond_angstrom": 2.199, "share_of_its_oxygens_on_Si": 0.54, "share_of_its_oxygens_on_Hf": 0.46}, "W": {"effective_coordination_number": 4.5, "oxygen_bond_angstrom": 1.836, "share_of_its_oxygens_on_Si": 0.1, "share_of_its_oxygens_on_Hf": 0.5}}, "Si_O_Si_bridges": 40, "oxygens_on_one_Si": 16, "O_O_bonds": 0}, "structure_from_the_learned_potentials": {"cell_angstrom": [10.5, 10.5, 30.0], "elements": "O Si O O O Si Si Si Si O O Si O O Si O O Si O O O Si O O O O O Si Si Si O O O O O Si O Si O Si O O O Si Si O O O Si Si O O Si O Si O O O O O O Si O O Si O O O O O O Si Hf O O Hf O Hf O Hf O O Hf O Hf O O O O O Hf Hf Hf O O Hf O O O Hf O Hf O Hf O O O O Hf Hf Hf Hf O Hf O O O Hf O O O O O Hf O Hf O O O O Hf O O O O Hf O O O O O Hf O O W Lu O O Lu O O O O O O O Lu Lu O W Lu O O Lu O O O", "tags": "00010110100001111010110111100011010001011100000110011110100001100101011122221121112222111111222122112222111122111222211221212211111221112122221111111111111111111111111", "positions_angstrom": [[9.705, 2.914, 5.572], [5.353, 4.503, 6.982], [2.316, 9.972, 6.096], [6.292, 3.524, 10.792], [0.91, 6.389, 7.912], [8.7, 2.393, 15.24], [3.686, 1.314, 13.454], [0.956, 6.766, 6.313], [2.259, 7.423, 11.798], [6.154, 0.969, 8.178], [7.594, 1.298, 6.01], [10.492, 2.656, 8.722], [0.578, 3.699, 7.626], [6.43, 7.01, 16.135], [4.86, 2.871, 11.163], [1.664, 7.397, 10.307], [2.329, 10.171, 10.511], [9.18, 1.547, 6.348], [5.054, 10.014, 10.391], [6.654, 5.392, 6.603], [0.36, 4.315, 12.208], [3.699, 9.693, 11.224], [1.204, 1.643, 9.1], [9.394, 9.289, 12.829], [7.995, 3.827, 15.225], [4.982, 1.944, 12.526], [10.046, 2.291, 14.377], [7.882, 5.614, 7.608], [3.874, 9.891, 6.633], [2.011, 6.292, 9.098], [1.79, 8.392, 13.003], [6.738, 6.182, 10.409], [5.508, 2.968, 6.465], [2.502, 6.004, 12.484], [10.183, 0.298, 5.999], [0.75, 9.684, 6.562], [4.953, 0.424, 5.93], [8.176, 6.921, 9.942], [9.308, 1.839, 7.947], [3.762, 5.058, 12.978], [10.183, 10.344, 10.5], [3.972, 4.14, 11.606], [0.666, 5.363, 5.49], [6.073, 1.426, 6.612], [3.725, 6.947, 6.795], [9.153, 5.271, 6.764], [5.13, 4.514, 8.604], [1.535, 4.964, 9.913], [0.059, 4.739, 10.694], [10.303, 4.247, 6.305], [4.221, 5.457, 6.338], [9.915, 3.42, 9.993], [0.996, 0.066, 9.574], [8.352, 8.393, 10.536], [6.37, 4.73, 9.725], [3.804, 10.355, 8.197], [7.684, 0.237, 11.618], [2.442, 7.147, 5.859], [4.506, 8.368, 6.558], [0.769, 9.697, 8.195], [0.193, 8.203, 6.096], [6.841, 8.562, 15.746], [4.868, 6.09, 13.483], [7.91, 7.113, 8.259], [4.909, 0.551, 9.147], [3.781, 8.097, 11.568], [7.689, 4.542, 8.83], [4.382, 1.914, 9.935], [3.37, 6.848, 8.392], [3.629, 9.308, 15.778], [9.488, 5.992, 10.406], [8.905, 9.712, 11.353], [0.843, 6.426, 24.072], [0.835, 2.424, 22.504], [0.843, 4.949, 22.688], [4.341, 1.172, 24.084], [8.436, 9.596, 18.417], [1.106, 3.514, 13.906], [2.593, 5.276, 24.504], [0.75, 1.472, 20.29], [7.905, 3.896, 18.652], [6.112, 9.011, 20.783], [6.09, 3.835, 22.978], [6.093, 0.024, 24.51], [0.839, 1.169, 24.084], [7.839, 10.203, 22.69], [3.944, 10.252, 12.791], [2.682, 1.082, 20.421], [0.849, 2.979, 18.932], [2.783, 6.513, 20.169], [0.696, 1.749, 17.097], [4.139, 2.394, 20.337], [7.841, 6.425, 24.074], [4.338, 7.673, 22.496], [0.841, 10.204, 22.682], [2.251, 4.723, 19.316], [2.59, 2.466, 24.458], [7.836, 2.425, 22.498], [0.438, 0.325, 18.637], [10.121, 9.214, 17.309], [6.094, 7.715, 24.452], [7.84, 1.174, 24.082], [4.342, 10.2, 22.695], [2.591, 3.834, 22.982], [9.214, 1.062, 20.644], [2.604, 5.462, 17.484], [2.762, 3.711, 20.947], [4.351, 1.323, 14.91], [6.091, 9.087, 22.98], [9.59, 9.09, 22.968], [7.996, 9.841, 20.303], [1.162, 6.334, 16.22], [4.909, 6.973, 18.663], [4.342, 6.42, 24.079], [2.585, 7.718, 24.449], [9.583, 2.47, 24.46], [7.837, 7.675, 22.489], [1.002, 7.722, 20.327], [3.038, 6.89, 15.509], [9.592, 5.28, 24.502], [4.34, 4.949, 22.689], [0.382, 0.063, 16.015], [9.591, 7.72, 24.439], [4.31, 8.065, 20.205], [4.338, 2.421, 22.499], [2.59, 9.086, 22.974], [1.699, 3.02, 15.99], [5.987, 3.343, 20.834], [8.264, 6.474, 19.683], [3.718, 3.37, 18.658], [4.449, 6.331, 16.886], [9.592, 0.026, 24.5], [6.091, 5.274, 24.502], [9.737, 8.862, 20.821], [2.533, 8.919, 20.833], [7.768, 2.595, 20.356], [2.586, 0.023, 24.503], [9.369, 3.871, 20.755], [7.84, 4.952, 22.687], [0.843, 7.674, 22.485], [6.088, 2.466, 24.453], [9.589, 3.837, 22.983], [6.932, 0.999, 19.466], [2.736, 1.014, 17.237], [4.155, 10.391, 17.101], [7.33, 0.667, 17.284], [0.254, 7.999, 15.705], [0.736, 7.925, 18.334], [3.837, 2.972, 16.376], [5.277, 1.409, 17.325], [0.447, 5.694, 19.867], [8.367, 9.026, 15.958], [6.172, 8.926, 14.274], [9.117, 2.015, 16.837], [2.172, 1.715, 13.235], [0.576, 5.193, 14.853], [4.101, 8.026, 13.954], [7.449, 5.064, 16.677], [9.661, 5.524, 17.478], [9.246, 5.151, 19.256], [0.38, 9.446, 14.153], [5.323, 4.599, 16.638], [3.216, 4.044, 14.124], [6.579, 0.361, 13.319], [4.056, 9.527, 18.656], [7.579, 1.226, 14.96], [6.01, 9.544, 16.785]]}, "structure_after_r2SCAN": {"cell_angstrom": [10.5, 10.5, 30.0], "elements": "O Si O O O Si Si Si Si O O Si O O Si O O Si O O O Si O O O O O Si Si Si O O O O O Si O Si O Si O O O Si Si O O O Si Si O O Si O Si O O O O O O Si O O Si O O O O O O Si Hf O O Hf O Hf O Hf O O Hf O Hf O O O O O Hf Hf Hf O O Hf O O O Hf O Hf O Hf O O O O Hf Hf Hf Hf O Hf O O O Hf O O O O O Hf O Hf O O O O Hf O O O O Hf O O O O O Hf O O W Lu O O Lu O O O O O O O Lu Lu O W Lu O O Lu O O O", "tags": "00010110100001111010110111100011010001011100000110011110100001100101011122221121112222111111222122112222111122111222211221212211111221112122221111111111111111111111111", "positions_angstrom": [[9.705, 2.914, 5.572], [5.353, 4.503, 6.982], [2.316, 9.972, 6.096], [6.258, 3.548, 10.802], [0.91, 6.389, 7.912], [8.614, 2.408, 14.969], [3.645, 1.31, 13.362], [0.956, 6.766, 6.313], [2.104, 7.454, 11.754], [6.154, 0.969, 8.178], [7.594, 1.298, 6.01], [10.492, 2.656, 8.722], [0.578, 3.699, 7.626], [6.317, 7.046, 15.913], [4.827, 2.879, 11.146], [1.591, 7.406, 10.24], [2.29, 10.186, 10.458], [9.18, 1.547, 6.348], [5.002, 9.988, 10.382], [6.654, 5.392, 6.603], [0.326, 4.412, 12.176], [3.626, 9.702, 11.188], [1.204, 1.643, 9.1], [8.836, 9.725, 12.715], [7.938, 3.852, 14.876], [4.971, 1.917, 12.477], [9.972, 2.263, 14.119], [7.882, 5.614, 7.608], [3.874, 9.891, 6.633], [2.011, 6.292, 9.098], [1.423, 8.465, 12.78], [6.738, 6.193, 10.399], [5.508, 2.968, 6.465], [2.468, 6.082, 12.49], [10.183, 0.298, 5.999], [0.75, 9.684, 6.562], [4.953, 0.424, 5.93], [8.171, 6.924, 9.92], [9.308, 1.839, 7.947], [3.722, 5.083, 12.925], [10.175, 10.367, 10.476], [3.907, 4.134, 11.573], [0.666, 5.363, 5.49], [6.073, 1.426, 6.612], [3.725, 6.947, 6.795], [9.153, 5.271, 6.764], [5.13, 4.514, 8.604], [1.545, 4.959, 9.901], [0.048, 4.765, 10.654], [10.303, 4.247, 6.305], [4.221, 5.457, 6.338], [9.915, 3.426, 9.986], [0.986, 0.08, 9.544], [8.362, 8.403, 10.49], [6.366, 4.735, 9.725], [3.804, 10.355, 8.197], [7.512, 0.412, 11.006], [2.442, 7.147, 5.859], [4.506, 8.368, 6.558], [0.769, 9.697, 8.195], [0.193, 8.203, 6.096], [6.753, 8.577, 15.481], [4.879, 6.077, 13.372], [7.91, 7.113, 8.259], [4.909, 0.551, 9.147], [3.643, 8.113, 11.55], [7.689, 4.542, 8.83], [4.371, 1.917, 9.91], [3.37, 6.848, 8.392], [3.467, 9.38, 15.47], [9.484, 6.013, 10.361], [8.733, 9.88, 11.074], [0.673, 6.349, 23.77], [0.665, 2.347, 22.202], [0.673, 4.872, 22.386], [4.171, 1.095, 23.783], [8.27, 9.563, 18.109], [1.062, 3.528, 13.828], [2.423, 5.198, 24.202], [0.6, 1.374, 20.069], [7.712, 3.864, 18.398], [5.941, 8.972, 20.499], [5.92, 3.758, 22.676], [5.923, -0.053, 24.209], [0.669, 1.092, 23.782], [7.669, 10.126, 22.388], [3.819, 10.251, 12.733], [2.54, 1.036, 20.16], [0.675, 2.895, 18.721], [2.598, 6.469, 19.875], [0.547, 1.725, 16.916], [3.995, 2.339, 20.035], [7.671, 6.348, 23.773], [4.168, 7.596, 22.195], [0.671, 10.127, 22.381], [2.055, 4.67, 19.064], [2.42, 2.389, 24.157], [7.666, 2.348, 22.197], [0.282, 0.231, 18.401], [9.989, 9.186, 17.069], [5.924, 7.638, 24.15], [7.67, 1.097, 23.781], [4.172, 10.123, 22.394], [2.421, 3.756, 22.681], [9.058, 0.994, 20.378], [2.524, 5.445, 17.257], [2.62, 3.669, 20.66], [4.19, 1.329, 14.86], [5.921, 9.01, 22.678], [9.42, 9.013, 22.667], [7.837, 9.777, 20.004], [1.172, 6.487, 16.025], [4.862, 6.842, 18.516], [4.172, 6.343, 23.778], [2.415, 7.641, 24.148], [9.413, 2.392, 24.159], [7.667, 7.598, 22.188], [0.845, 7.666, 20.029], [3.024, 6.962, 15.351], [9.422, 5.203, 24.2], [4.17, 4.872, 22.387], [0.217, 0.074, 15.793], [9.421, 7.643, 24.138], [4.163, 8.016, 19.93], [4.168, 2.344, 22.197], [2.42, 9.009, 22.673], [1.581, 2.964, 15.827], [5.826, 3.276, 20.544], [8.023, 6.431, 19.564], [3.529, 3.348, 18.394], [4.387, 6.282, 16.733], [9.422, -0.052, 24.198], [5.921, 5.197, 24.201], [9.588, 8.8, 20.505], [2.357, 8.87, 20.533], [7.611, 2.534, 20.076], [2.416, -0.054, 24.201], [9.197, 3.816, 20.483], [7.67, 4.875, 22.385], [0.673, 7.597, 22.184], [5.918, 2.389, 24.152], [9.419, 3.76, 22.682], [6.792, 0.934, 19.206], [2.557, 0.958, 17.077], [3.996, 10.41, 16.823], [7.185, 0.696, 17.026], [0.126, 8.041, 15.414], [0.642, 7.817, 17.981], [3.722, 3.019, 16.201], [5.128, 1.401, 17.201], [0.239, 5.66, 19.584], [8.285, 9.043, 15.632], [6.136, 8.887, 13.98], [8.982, 2.057, 16.576], [2.176, 1.822, 13.061], [0.543, 5.188, 14.824], [4.11, 8.033, 13.801], [7.361, 5.056, 16.356], [9.348, 5.589, 17.276], [9.004, 5.145, 19.035], [0.024, 9.536, 13.937], [5.26, 4.577, 16.428], [3.172, 4.108, 14.098], [6.777, 0.246, 12.98], [3.912, 9.383, 18.301], [7.485, 1.254, 14.687], [5.895, 9.592, 16.448]]}, "run_times": ["melt and quench of 2 cells with the learned potential PET-MAD, 64 runs (167 atoms): 3,317 to 6,830 s each on 4 vCPUs (AMD EPYC).", "r²SCAN relaxation, 128 runs (167 atoms): 148 to 882 s each on 16 vCPUs (AMD EPYC, Intel Xeon).", "HSE06 single point, 4 runs (167 atoms): 535 to 853 s each on 16 vCPUs (AMD EPYC, Intel Xeon)."]}